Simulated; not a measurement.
{"series": "Capture at the (+3/+2) level of P_Si in 4H-SiC, alone and with a neighbouring defect", "what_changes": "the neighbour", "about": "These values are gathered from the members' own records, and the series may have further members that aren't given here. A pair of members is compared in the methods that have both. The methods disagree on it if two put it in opposite orders, each by more than any stated margin, and it's otherwise too close to tell if one is within that margin. Signs are counted likewise. A percentage is null where the mean size is within the margin. Agreement between methods doesn't show that they're right.", "quantities": [{"quantity": "the level above the valence band, in eV", "methods_and_checks": ["DFT, in supercells of 120 to 224 sites, with the screened hybrid HSE06, r²SCAN with 1/ε∞ of exact exchange (DD-r²SCAN), the middle-range hybrid HISS and plain r²SCAN. Each has its own band edges and its own curves, along the line between the two charges' minima. A small v is a vacancy. HSE06's levels passed their lab check, missing 55 measured ones, mostly in Si, Ge and GaN, by 0.13 eV on average (10% of the gap), while HISS's and r²SCAN's failed it. HSE06's differences within a host missed by 0.14 eV, nearly their own mean size, its only three in oxides were about 0.4 eV too shallow, and no gate oxide or silicon nitride was checked."], "members": [{"member": "P_Si–v_C", "note": "It lies on the hexagonal site of Si and the quasi-cubic site of C. Its own record has further notes.", "HSE06": 0.65, "DD-r²SCAN": 0.73, "HISS": 0.97, "r²SCAN": 0.22}, {"member": "P_Si–C_i", "note": "It lies on the quasi-cubic site of Si. Its own record has further notes. It's outside the gap in r²SCAN."}, {"member": "O_C–P_Si", "note": "It lies on the hexagonal site of C and the quasi-cubic site of Si. Its own record has further notes. It's outside the gap in r²SCAN.", "HSE06": 0.26, "DD-r²SCAN": 0.32, "HISS": 0.42, "r²SCAN": -0.09}, {"member": "F_C–P_Si", "note": "It lies on the hexagonal site of Si and the quasi-cubic site of C. Its own record has further notes. It's outside the gap in r²SCAN.", "HSE06": 0.26, "DD-r²SCAN": 0.44, "HISS": 0.57, "r²SCAN": -0.07}, {"member": "P_Si–S_C", "note": "It lies on the hexagonal site of C and the quasi-cubic site of Si. Its own record has further notes.", "HSE06": 1.36, "DD-r²SCAN": 1.44, "HISS": 1.66, "r²SCAN": 0.92}, {"member": "Cl_C–P_Si", "note": "It lies on the hexagonal site of Si and the quasi-cubic site of C. Its own record has further notes.", "HSE06": 0.79, "DD-r²SCAN": 0.98, "HISS": 1.12}]}, {"quantity": "the mean of the two charges' relaxation energies, in eV", "methods_and_checks": ["DFT, in supercells of 120 to 224 sites, with the screened hybrid HSE06, r²SCAN with 1/ε∞ of exact exchange (DD-r²SCAN), the middle-range hybrid HISS and plain r²SCAN. Each has its own band edges and its own curves, along the line between the two charges' minima. A small v is a vacancy. These missed their lab check: 20 in HSE06, mostly in GaN, were too large by 0.17 eV on average (53% of their mean), as an offset and not a factor, though changes within a host were good to 28%."], "members": [{"member": "P_Si–v_C", "note": "It lies on the hexagonal site of Si and the quasi-cubic site of C. Its own record has further notes.", "HSE06": 0.52, "DD-r²SCAN": 0.52, "HISS": 0.61, "r²SCAN": 0.44}, {"member": "P_Si–C_i", "note": "It lies on the quasi-cubic site of Si. Its own record has further notes."}, {"member": "O_C–P_Si", "note": "It lies on the hexagonal site of C and the quasi-cubic site of Si. Its own record has further notes.", "HSE06": 0.6, "DD-r²SCAN": 0.6, "HISS": 0.68, "r²SCAN": 0.52}, {"member": "F_C–P_Si", "note": "It lies on the hexagonal site of Si and the quasi-cubic site of C. Its own record has further notes.", "HSE06": 0.61, "DD-r²SCAN": 0.63, "HISS": 0.68, "r²SCAN": 0.56}, {"member": "P_Si–S_C", "note": "It lies on the hexagonal site of C and the quasi-cubic site of Si. Its own record has further notes.", "HSE06": 0.77, "DD-r²SCAN": 0.82, "HISS": 0.9, "r²SCAN": 0.73}, {"member": "Cl_C–P_Si", "note": "It lies on the hexagonal site of Si and the quasi-cubic site of C. Its own record has further notes.", "HSE06": 0.52, "DD-r²SCAN": 0.55, "HISS": 0.58}]}, {"quantity": "the classical barrier to capturing a hole, in eV, where the level is in the gap and the curves give one under 2.5", "methods_and_checks": ["DFT, in supercells of 120 to 224 sites, with the screened hybrid HSE06, r²SCAN with 1/ε∞ of exact exchange (DD-r²SCAN), the middle-range hybrid HISS and plain r²SCAN. Each has its own band edges and its own curves, along the line between the two charges' minima. A small v is a vacancy. These missed their lab check: half of 16 in HSE06 were 0.12 to 2.3 eV where the measured activation energy is under 0.09, so a high one doesn't show that the real capture is slow."], "members": [{"member": "P_Si–v_C", "note": "It lies on the hexagonal site of Si and the quasi-cubic site of C. Its own record has further notes.", "HSE06": 0.01, "DD-r²SCAN": 0.03, "HISS": 0.06, "r²SCAN": 0.03}, {"member": "P_Si–C_i", "note": "It lies on the quasi-cubic site of Si. Its own record has further notes."}, {"member": "O_C–P_Si", "note": "It lies on the hexagonal site of C and the quasi-cubic site of Si. Its own record has further notes.", "HSE06": 0.05, "HISS": 0.03}, {"member": "F_C–P_Si", "note": "It lies on the hexagonal site of Si and the quasi-cubic site of C. Its own record has further notes.", "HSE06": 0.06, "HISS": 0.01}, {"member": "P_Si–S_C", "note": "It lies on the hexagonal site of C and the quasi-cubic site of Si. Its own record has further notes.", "HSE06": 0.06, "DD-r²SCAN": 0.07, "HISS": 0.09, "r²SCAN": 0.0}, {"member": "Cl_C–P_Si", "note": "It lies on the hexagonal site of Si and the quasi-cubic site of C. Its own record has further notes.", "HSE06": 0.03, "DD-r²SCAN": 0.08, "r²SCAN": 0.0}]}]}